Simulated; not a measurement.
{"material": "amorphous SiO₂/largely crystalline HfO₂ with an oxide layer of 75% Tl and 25% La", "family": "dipole layers between amorphous silica and largely crystalline hafnia", "design": {"dopant": "Tl", "codopant": "La", "share": 25}, "added_cations_1e14_per_cm2": {"La": 1.81, "Tl": 5.44}, "method": "Learned potentials made this structure. NEP89 quenched the two films, and PET-MAD relaxed them, and then, with every mass set to 25 u, melted the middle of the stack at 5000 K, held it at 3200 K for 4.5 ps, cooled it to 1400 K in 9 ps and then to 100 K, and relaxed it. r²SCAN at 500 eV (PAW, Γ point, dipole correction) then relaxed it for up to 12 steps, towards 0.12 eV/Å. Atoms tagged 0 stayed where the potentials put them, and those tagged 2 moved as one body. The undoped stacks' and crystalline oxides' values were calculated beforehand in the DFT code, with the same PAW files. A threshold shift is the vacuum step of a blank, which is the same stack with a layer of HfO₂, less this stack's.", "check_against_measurements": "This method missed its check: for six elements, differences between mean shifts were 0.32 V off, where 0.25 was allowed and predicting no change gives 0.44. That supports a large change's direction, and not its size. The other quantities are unchecked. No measured shift was compared for Tl.", "limits": "There is no silicon channel, gate metal or fixed charge, and the layer was put at the interface by hand. The potentials have no explicit long-range electrostatics. PET-MAD's energies favour large dipoles more than r²SCAN's do, so it probably exaggerates differences between layers. The slab's free faces can set its gap. The melt's height is fixed by an assumed volume for each oxide, which the added thickness mostly repeats.", "note": "This is one small glass. Its step scatters from glass to glass by 0.6 to 1.2 V, depending on the layer, so only the mean of many is a prediction. A state's shares are as the DFT code divides it among the atoms, and another division would give other shares.", "zero_of_the_shifts": "The blank only adds HfO₂ to HfO₂, which should shift nothing, yet its vacuum step lies 0.26 ± 0.05 V from that of the stack with no layer, for an unknown cause. So the zero of these shifts is unsure by about that much, and those from the blank were mostly more negative than the measured ones.", "threshold_shift_of_all_cells_V": {"mean": -1.09, "standard_error": 0.087, "cells": 125, "mean_from_the_stack_with_no_layer": -0.82}, "r2SCAN": {"vacuum_step_hafnia_less_silica_eV": -0.259, "slab_gap_eV": 2.889, "highest_filled_state_shares": {"O": 0.91, "Si": 0.01, "Hf": 0.03, "Tl": 0.04, "La": 0.0}, "lowest_empty_state_shares": {"O": 0.3, "Si": 0.02, "Hf": 0.04, "Tl": 0.62, "La": 0.02}, "threshold_shift_V": -1.518, "largest_force_left_eV_per_angstrom": 0.07, "dopants": {"La": {"effective_coordination_number": 5.39, "oxygen_bond_angstrom": 2.423, "share_of_its_oxygens_on_Si": 0.25, "share_of_its_oxygens_on_Hf": 0.75}, "Tl": {"effective_coordination_number": 3.86, "oxygen_bond_angstrom": 2.678, "share_of_its_oxygens_on_Si": 0.64, "share_of_its_oxygens_on_Hf": 0.5}}, "Si_O_Si_bridges": 41, "oxygens_on_one_Si": 14, "O_O_bonds": 0}, "structure_from_the_learned_potentials": {"cell_angstrom": [10.5, 10.5, 30.0], "elements": "O O Si O Si Si Si O O O O Si O O O O O O O Si O Si O Si O Si Si O O Si O Si O O O O O Si O O Si O Si Si O O Si O O O O Si Si O O O Si O Si O O O O O O O O Si O Si Si O O O O O Hf O O Hf Hf Hf O O Hf O O O O O Hf O O Hf Hf Hf Hf O O O O O Hf O Hf O O O Hf O O O O O O O Hf Hf Hf Hf Hf O Hf Hf O O O O O O Hf O O Hf O O O Hf O O Hf O O O O O Tl O La Tl La Tl O O O Tl Tl Tl", "tags": "10101110010010010110101010010010010000111011101000000100111001110110001011212111111121122221121212111121122121122222111111212111111121111221111111111111111111", "positions_angstrom": [[3.569, 1.394, 10.352], [4.858, 1.587, 7.916], [4.87, 6.72, 9.801], [4.294, 5.002, 6.994], [0.07, 4.7, 12.161], [3.918, 1.978, 11.958], [9.309, 5.789, 17.334], [9.667, 4.363, 6.399], [8.791, 8.791, 8.542], [5.466, 2.103, 12.271], [9.619, 6.216, 8.062], [8.195, 3.984, 7.019], [3.958, 5.676, 10.613], [8.882, 0.385, 5.447], [7.023, 5.058, 6.663], [9.863, 3.778, 10.991], [2.601, 3.229, 6.183], [10.401, 2.652, 15.729], [7.561, 2.473, 10.637], [2.325, 1.642, 6.284], [8.147, 3.694, 14.694], [7.65, 1.052, 6.293], [6.769, 2.106, 16.205], [9.894, 7.629, 8.798], [5.746, 8.556, 13.229], [5.708, 5.776, 7.251], [1.197, 8.036, 6.523], [9.958, 5.334, 15.872], [0.794, 8.129, 8.12], [0.125, 5.529, 6.968], [5.479, 7.882, 10.727], [8.999, 10.402, 8.548], [2.305, 1.253, 7.887], [3.245, 3.459, 11.959], [0.942, 1.291, 5.541], [7.701, 0.554, 7.845], [5.988, 5.991, 8.839], [3.509, 1.893, 8.793], [6.776, 10.16, 11.151], [7.822, 7.799, 11.84], [3.097, 5.06, 11.865], [0.524, 9.231, 5.67], [6.435, 8.684, 11.794], [6.987, 0.738, 17.066], [1.479, 5.239, 11.598], [8.339, 3.732, 8.616], [9.712, 3.904, 15.005], [3.242, 3.494, 8.803], [4.696, 9.592, 7.359], [5.389, 7.23, 6.589], [7.774, 2.646, 6.24], [4.857, 0.524, 6.658], [4.173, 8.086, 7.267], [7.894, 5.333, 10.66], [3.883, 7.493, 8.761], [3.593, 0.827, 5.674], [8.39, 3.805, 10.235], [8.953, 7.354, 17.625], [8.714, 6.598, 11.296], [1.544, 5.079, 7.628], [6.196, 0.616, 5.76], [0.141, 3.98, 13.604], [3.103, 1.024, 12.994], [9.878, 7.285, 10.359], [0.556, 6.672, 5.902], [9.042, 0.419, 10.12], [3.508, 5.875, 13.179], [10.387, 0.167, 6.027], [2.803, 8.039, 6.406], [2.924, 4.26, 7.398], [7.83, 0.944, 11.23], [10.269, 0.291, 7.638], [5.134, 2.744, 21.249], [8.556, 0.936, 21.788], [6.198, 4.478, 22.729], [4.972, 5.877, 16.523], [1.923, 6.224, 23.706], [5.164, 6.235, 21.095], [2.614, 6.305, 18.123], [4.514, 5.92, 18.47], [4.218, 2.264, 18.283], [6.554, 4.463, 16.16], [5.496, 3.737, 14.646], [8.601, 8.02, 21.756], [9.608, 0.975, 23.484], [10.071, 2.63, 19.154], [5.281, 3.952, 18.068], [6.197, 0.977, 22.736], [8.394, 2.725, 23.83], [3.253, 7.976, 23.667], [7.086, 6.23, 22.111], [3.715, 0.854, 19.779], [10.052, 9.749, 19.068], [1.924, 9.721, 23.709], [4.16, 7.976, 21.816], [7.087, 2.726, 22.111], [1.384, 2.736, 20.229], [8.392, 6.219, 23.826], [0.525, 4.501, 20.652], [1.52, 0.069, 15.314], [8.334, 1.008, 17.921], [3.302, 4.648, 19.949], [9.61, 4.476, 23.471], [0.691, 0.883, 20.554], [6.542, 2.104, 14.033], [3.249, 0.973, 23.657], [0.172, 2.717, 22.767], [5.286, 7.823, 18.349], [7.087, 9.727, 22.114], [8.551, 4.439, 21.783], [2.641, 6.291, 21.808], [8.392, 9.721, 23.837], [0.171, 6.223, 22.77], [0.171, 9.721, 22.779], [6.196, 7.977, 22.738], [0.884, 4.47, 24.543], [4.194, 4.486, 21.811], [4.235, 0.961, 21.811], [4.203, 9.501, 18.495], [8.971, 4.314, 19.747], [1.6, 6.038, 19.856], [3.519, 1.758, 16.489], [9.609, 7.976, 23.479], [8.887, 8.063, 19.62], [3.251, 4.477, 23.655], [7.182, 9.827, 16.329], [2.206, 2.63, 18.461], [2.644, 9.764, 21.851], [7.36, 6.208, 15.558], [8.155, 4.684, 17.758], [3.55, 0.407, 15.083], [5.153, 9.695, 21.251], [0.883, 0.976, 24.553], [9.007, 0.924, 19.771], [0.432, 7.698, 20.197], [5.42, 0.579, 14.514], [3.199, 8.219, 19.973], [1.922, 2.722, 23.704], [0.882, 7.97, 24.551], [7.682, 9.669, 20.097], [1.416, 9.511, 20.094], [2.145, 9.804, 18.259], [7.705, 2.708, 20.158], [2.7, 2.704, 21.832], [7.926, 6.219, 20.125], [3.984, 9.355, 16.4], [9.139, 7.692, 14.682], [5.592, 0.616, 18.048], [0.713, 1.153, 17.156], [0.3, 1.11, 13.427], [5.972, 8.025, 15.718], [3.11, 4.474, 15.235], [9.603, 5.986, 12.502], [10.402, 5.497, 18.536], [8.106, 1.19, 12.802], [1.65, 7.982, 16.391], [1.675, 10.076, 10.72], [3.333, 8.153, 13.01]]}, "structure_after_r2SCAN": {"cell_angstrom": [10.5, 10.5, 30.0], "elements": "O O Si O Si Si Si O O O O Si O O O O O O O Si O Si O Si O Si Si O O Si O Si O O O O O Si O O Si O Si Si O O Si O O O O Si Si O O O Si O Si O O O O O O O O Si O Si Si O O O O O Hf O O Hf Hf Hf O O Hf O O O O O Hf O O Hf Hf Hf Hf O O O O O Hf O Hf O O O Hf O O O O O O O Hf Hf Hf Hf Hf O Hf Hf O O O O O O Hf O O Hf O O O Hf O O Hf O O O O O Tl O La Tl La Tl O O O Tl Tl Tl", "tags": "10101110010010010110101010010010010000111011101000000100111001110110001011212111111121122221121212111121122121122222111111212111111121111221111111111111111111", "positions_angstrom": [[3.656, 1.377, 10.327], [4.858, 1.587, 7.916], [4.935, 6.772, 9.788], [4.294, 5.002, 6.994], [0.288, 4.614, 11.971], [4.192, 1.914, 11.892], [9.939, 5.397, 17.044], [9.667, 4.363, 6.399], [8.791, 8.791, 8.542], [5.759, 1.953, 12.133], [9.619, 6.216, 8.062], [8.195, 3.984, 7.019], [4.128, 5.751, 10.705], [8.882, 0.385, 5.447], [7.023, 5.058, 6.663], [10.042, 3.786, 10.766], [2.601, 3.229, 6.183], [10.884, 2.228, 15.328], [7.751, 2.423, 10.641], [2.325, 1.642, 6.284], [8.594, 3.431, 14.515], [7.65, 1.052, 6.293], [7.325, 1.749, 15.976], [9.894, 7.629, 8.798], [5.585, 8.467, 13.079], [5.708, 5.776, 7.251], [1.197, 8.036, 6.523], [10.552, 4.924, 15.602], [0.794, 8.129, 8.12], [0.125, 5.529, 6.968], [5.677, 7.962, 10.544], [8.999, 10.402, 8.548], [2.305, 1.253, 7.887], [3.572, 3.421, 11.961], [0.942, 1.291, 5.541], [7.701, 0.554, 7.845], [5.988, 5.991, 8.839], [3.509, 1.893, 8.793], [6.997, 10.082, 11.192], [7.842, 7.652, 12.022], [3.271, 4.997, 11.878], [0.524, 9.231, 5.67], [6.513, 8.627, 11.777], [7.571, 0.324, 16.734], [1.702, 5.142, 11.414], [8.339, 3.732, 8.616], [10.185, 3.556, 14.73], [3.242, 3.494, 8.803], [4.696, 9.592, 7.359], [5.389, 7.23, 6.589], [7.774, 2.646, 6.24], [4.857, 0.524, 6.658], [4.173, 8.086, 7.267], [7.973, 5.277, 10.726], [3.883, 7.493, 8.761], [3.593, 0.827, 5.674], [8.496, 3.789, 10.218], [9.642, 6.976, 17.34], [8.804, 6.533, 11.381], [1.544, 5.079, 7.628], [6.196, 0.616, 5.76], [0.477, 3.708, 13.282], [3.452, 0.945, 12.96], [9.856, 7.316, 10.368], [0.556, 6.672, 5.902], [9.186, 0.395, 10.082], [3.536, 5.799, 13.235], [10.387, 0.167, 6.027], [2.803, 8.039, 6.406], [2.924, 4.26, 7.398], [8.021, 0.887, 11.205], [10.269, 0.291, 7.638], [5.779, 2.336, 20.911], [9.199, 0.526, 21.46], [6.843, 4.064, 22.407], [5.459, 5.546, 16.288], [2.568, 5.81, 23.384], [5.814, 5.83, 20.758], [3.185, 5.939, 17.846], [5.084, 5.592, 18.255], [4.87, 1.888, 18.011], [7.104, 4.222, 15.987], [5.948, 3.534, 14.52], [9.238, 7.614, 21.44], [10.254, 0.562, 23.162], [10.702, 2.205, 18.818], [5.877, 3.624, 17.822], [6.842, 0.563, 22.414], [9.04, 2.311, 23.508], [3.898, 7.562, 23.345], [7.731, 5.816, 21.789], [4.377, 0.45, 19.47], [10.682, 9.332, 18.763], [2.569, 9.307, 23.387], [4.805, 7.568, 21.504], [7.732, 2.313, 21.789], [1.969, 2.313, 19.985], [9.038, 5.806, 23.504], [1.118, 4.083, 20.37], [2.058, -0.345, 15.059], [8.946, 0.524, 17.569], [3.929, 4.304, 19.664], [10.255, 4.062, 23.149], [1.298, 0.46, 20.259], [6.959, 1.932, 13.882], [3.894, 0.56, 23.335], [0.817, 2.304, 22.445], [5.902, 7.469, 18.037], [7.732, 9.314, 21.792], [9.18, 4.012, 21.463], [3.284, 5.893, 21.502], [9.037, 9.308, 23.515], [0.816, 5.809, 22.448], [0.816, 9.308, 22.457], [6.841, 7.564, 22.416], [1.529, 4.057, 24.222], [4.842, 4.075, 21.501], [4.886, 0.546, 21.499], [4.812, 9.128, 18.194], [9.597, 3.897, 19.434], [2.199, 5.622, 19.579], [4.041, 1.357, 16.265], [10.254, 7.562, 23.157], [9.535, 7.664, 19.335], [3.896, 4.064, 23.334], [7.706, 9.42, 15.936], [2.874, 2.274, 18.262], [3.293, 9.359, 21.532], [7.909, 5.959, 15.42], [8.768, 4.317, 17.484], [4.094, 0.06, 14.815], [5.8, 9.284, 20.937], [1.528, 0.562, 24.231], [9.612, 0.5, 19.432], [1.057, 7.286, 19.92], [5.93, 0.342, 14.292], [3.836, 7.805, 19.663], [2.567, 2.309, 23.382], [1.527, 7.556, 24.229], [8.309, 9.256, 19.782], [2.037, 9.098, 19.799], [2.75, 9.437, 17.983], [8.336, 2.284, 19.828], [3.354, 2.299, 21.514], [8.573, 5.81, 19.823], [4.534, 8.982, 16.12], [9.648, 7.994, 14.976], [6.205, 0.209, 17.737], [1.405, 0.86, 16.888], [0.772, 0.774, 13.282], [6.34, 7.584, 15.346], [3.537, 4.133, 15.158], [9.84, 5.873, 12.435], [11.025, 5.077, 18.242], [8.501, 1.092, 12.713], [2.275, 7.557, 16.124], [1.601, 10.049, 10.42], [3.155, 8.017, 12.642]]}, "run_times": ["melt and quench of 2 cells with the learned potential PET-MAD, 64 runs (158 atoms): 2,806 to 4,915 s each on 4 vCPUs (AMD EPYC, Intel Xeon).", "r²SCAN relaxation, 125 runs (158 atoms): 82 to 870 s each on 16 vCPUs (AMD EPYC, Intel Xeon).", "HSE06 single point, 4 runs (158 atoms): 416 to 994 s each on 16 vCPUs (AMD EPYC, Intel Xeon)."]}